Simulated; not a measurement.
{"formula": "NbOF3", "space_group": "P-1", "property": "effective masses", "method": {"name": "r²SCAN+rVV10 without spin–orbit coupling or phonons, as the bare bands' conductivity masses, averaged over each edge's carriers at 300 K", "program": "The DFT code and BoltzTraP2 26.3.1"}, "notes": ["A carrier's mass is the harmonic mean over directions.", "The distance to the next band is the least at one k-point, among the states within 0.1 eV of the edge.", "Values are capped at 50 mₑ. A heavier mass is only rough, and the interpolation's noise can make it far too light.", "Coordinates of k are in the reciprocal axes of the conventional cell.", "The remaining notes are on the crystal's structure and ground state.", "In a wide-gap oxide of Ti, V, Nb, Ta, Mo or W, the gap in r²SCAN+rVV10 is typically 0 to 15% below the measured edge of absorption, by our tests."], "caution": "Some of these results are doubtful; see the notes after them.", "structure": {"cell": {"a": 6.024, "b": 7.624, "c": 8.673, "alpha": 101.67, "beta": 104.45, "gamma": 113.67}, "sites": [["Nb", "2i", 0.0125, 0.0351, 0.2068], ["Nb", "2i", 0.1537, 0.4075, 0.6302], ["O", "2i", 0.0585, 0.208, 0.7196], ["O", "2i", 0.0748, 0.2177, 0.4022], ["F", "2i", 0.0536, 0.1813, 0.0456], ["F", "2i", 0.1933, 0.621, 0.8015], ["F", "2i", 0.198, 0.6186, 0.488], ["F", "2i", 0.346, 0.0636, 0.2429], ["F", "2i", 0.3477, 0.0868, 0.8995], ["F", "2i", 0.5075, 0.4978, 0.6838]], "relaxed_in": "r²SCAN+rVV10", "starting_structure": "a calculated one from the Alexandria database"}, "values": {"electron_mass_mₑ": 4.1, "electron_masses_by_direction_mₑ": {"at 2° from c": 1.5, "at 14° from b": 13, "normal to the bc plane": "over 50"}, "electron_mass_within_layers_mₑ": 2.7, "electron_density_of_states_mass_mₑ": 9.0, "effective_density_of_conduction_states_at_300_K_per_cm3": 6.8e+20, "conduction_bottom_at": "zone-boundary point k = (−0.5, 0.5, 0.5)", "distance_to_the_next_conduction_band_eV": 0.43, "hole_mass_mₑ": 14, "hole_masses_by_direction_mₑ": {"along b": 4.9, "at 7° from [10−1]": "over 50", "at 30° from [111]": "over 50"}, "hole_mass_within_layers_mₑ": 9.6, "hole_density_of_states_mass_mₑ": 16, "effective_density_of_valence_states_at_300_K_per_cm3": 1.6e+21, "valence_top_at": "zone-boundary point k = (0, 0, 0.5)", "distance_to_the_next_valence_band_eV": 0.16}, "ground_state": {"method": "r²SCAN+rVV10", "program": "dft", "energy_above_hull_meV_per_atom": 71, "magnetic_order": "none"}, "notes_on_the_results": {"notes": ["Electrons, whose edge lies at the zone-boundary point k = (−0.5, 0.5, 0.5): 1.52 mₑ at 2° from c, 13.4 at 14° from b and 3700 normal to the bc plane, with a harmonic mean of 4.10. Within the layers the mass runs from 1.52 mₑ at 2° from c to 13.4 at 14° from b, with a harmonic mean of 2.74. Their density-of-states mass, with all bands and valleys, is 9.01 mₑ. At the edge's own wavevector, the next band lies 0.57 eV higher. Among the states within 0.1 eV of the edge, that vertical distance falls to about 0.43 eV.", "Holes, whose edge lies at the zone-boundary point k = (0, 0, 0.5): 4.89 mₑ along b, 200 at 7° from [10−1] and 490 at 30° from [111], with a harmonic mean of 14.2. Within the layers the mass runs from 4.89 mₑ along b to 240 at 11° from c, with a harmonic mean of 9.57, or 8.90 with the heavier counted as 50. Their density-of-states mass, with all bands and valleys, is 15.8 mₑ. At the edge's own wavevector, the next band lies 0.31 eV lower. Among the states within 0.1 eV of the edge, that vertical distance falls to about 0.16 eV.", "The remaining notes are on the crystal's structure and ground state.", "The crystal lies 71 meV per atom above another structure of this formula, one from our own calculations in space group Cmcm."], "on_the_method": {"known_error": "We have no test on bands as narrow as its electrons' and holes', whose masses depend strongly on the functional, and whose real carriers often hop as small polarons."}}, "run_times": {"this_property": ["r²SCAN+rVV10 single point with band energies, 4 runs (20 atoms, 36 k-points): from 7 s (bands at 86 k-points) to 35 s (bands at 320 k-points) on 16 vCPUs, summing to 63 s.", "BoltzTraP2, band interpolation and Boltzmann transport (20 atoms, 5 bands, 343 irreducible k-points): 3 s on 4 vCPUs (Intel Xeon).", "Together these used 17 vCPU-minutes."]}}